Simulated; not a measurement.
{"film": "amorphous InGaZnO₄ of low density (5.24 g/cm³)", "defect": "an oxygen vacancy", "method": "Plane-wave PAW DFT in VASP 6.6.1, with the potentials In_d, Ga_d_GW, Zn, O and H, at 450 eV, in a periodic amorphous cell of about 72 metal atoms, made self-consistent at the one k-point (¼, ¼, ¼). Each run begins with a rough one in PBEsol, which in a charged cell gives a BRMIX warning, as it starts from neutral atoms. Every run is a single point at a structure that r²SCAN relaxed in our DFT code, in a cell that a learned potential had quenched. A defect's structure is a minimum from a search about one site. It needn't be the lowest there, nor its charge the stable one. The cell has one defect for about 100 O, and a uniform background cancels any charge. Its O are matched to the perfect film's by the least movement, which also names any vacant site, and a distance from the defect is from the nearest of that site and its H. r²SCAN and LAK are meta-GGAs, and HSE06 is a screened hybrid. A shift is a core electron's binding energy, as XPS sees it, less its element's mean in the perfect cell. An initial-state shift has no hole, and is that of the depth of r²SCAN's 1s level, for the metals too. A shift with the hole comes from the cost in total energy of taking an electron from one atom's O 1s, In 3d, Ga 2p or Zn 2p shell and out of the cell, while the valence electrons relax, without spin, and the atoms and the other core electrons are held. That cost less the 1s level's depth is set against its mean over eight O, or two atoms of that metal, drawn at random from the perfect cell, and the difference is added to the initial-state shift. A defect's cell is aligned with the perfect one on the levels of the half of the atoms that lie furthest from the defect. The atoms described are any hydroxyl's O, the nearest metal to any H on metal and, where electrons are trapped, the nearby metal or pair of metals whose spheres gain most s electrons in r²SCAN. Beside an H, those must also match the metals that hold the electrons in our DFT code. If that leaves no O or no metal, the most changed one is added, which is that within 4 Å whose 1s level the defect moves most, up or down. In, Ga and Zn count as bonded to O within 2.65, 2.35 and 2.5 Å, and to H within 2.45, 2.2 and 2.25, and H to O within 1.3.", "film's_making": "The film is modelled by 8 cubic, periodic and stoichiometric cells of 168 atoms, with no surface and no hydrogen of their own. A learned potential cooled each from a melt, at 10 K/ps from 1,900 to 700 K, in a swollen box that it then released, which left it less dense, with wider voids. r²SCAN relaxed the cells to zero pressure, though a cube keeps a shear stress of about 1 GPa, and aged them: it put a vacancy (neutral, and +2) or a proton at each O, or a hydride beside each metal atom, relaxed, undid that and relaxed again, and kept any form that was over 0.04 eV lower with no O–O or metal–metal bond. A wider search can still find lower ones. A sputtered or ALD film isn't made so, and its structure may differ.", "known_errors": "An initial-state shift can have the wrong sign beside a defect: in our first 450 or so defects, r²SCAN's hole added 0.4 to 1.0 eV at a hydroxyl, and took 0.3 to 1.0 eV from a metal with trapped electrons, 0.2 ± 0.1 from a hydride's metal and 0.1 ± 0.2 from an O beside a vacancy. Beside a charged defect that was alone, with no free carriers, the shifts would be roughly 0.2 eV higher for each positive charge and lower for each negative one, which can be 100% of them, and that isn't added. The few drawn atoms leave the zero of the shifts with a hole unsure by about 0.04 eV, or 8% of a shift of 0.5 eV. In five defects' cells, a cutoff of 600 eV or four k-points moved r²SCAN's shifts by at most 0.01 eV, or 2% of their mean size. Between gases, such shifts were within about 5% of those of PySCF with all electrons, though each metal had only two or three gases. No larger cell was tried, and no second code has repeated a film.", "lab_check": "Against hydroxyls' measured O 1s shifts in eight crystalline hydroxides and oxyhydroxides, r²SCAN's were 14% (0.16 eV) off on average, mostly too small, which passes our bar of 25%. LAK's and HSE06's were 12% off. In amorphous InGaZnO₄, ZnGa₂O₄ and ZnAl₂O₄, seven separations of O 1s from a metal's line, less the same in that metal's own oxide, were 92% (0.23 eV) off in r²SCAN, which misses that bar, though the sources themselves scatter by 0.1 to 0.3 eV. The shifts of metal–metal bonds in GaSe and InSe had the right sign and were 33% too small, but are too few for a test. No shift at a vacancy or a hydride was checked.", "series": "XPS shifts: oxygen vacancies in amorphous InGaZnO₄ of low density (5.24 g/cm³)", "cell": {"name": "cell 1, site 128", "atoms_with_no_defect": "In24 Ga24 Zn24 O96", "side_Å": 13.43, "film's_density_g/cm³": 5.24}, "charge": "+2", "metals_about_the_vacant_site_in_the_perfect_film": "GaZn2", "atoms_within_4_Å_of_the_defect_or_described_below,_by_their_numbers_in_this_cell,_xyz_in_Å": "the vacant site: 0.00 0.00 0.00; O 152: -1.20 1.11 -0.80; Zn 70: 0.67 -1.58 0.89; Zn 55: -0.02 0.25 -2.01; O 83: 0.35 -1.62 -1.38; Ga 46: -0.48 2.06 0.56; O 98: 1.30 2.04 0.90; O 131: 0.08 -0.80 2.63; O 126: -1.39 1.92 2.14; Zn 50: -1.08 -2.96 -1.08; O 129: 1.97 0.26 -2.69; O 86: 2.51 -2.06 1.08; O 92: -0.12 -3.37 0.72; Ga 27: 1.79 -1.67 -2.54; O 138: -1.18 0.72 -3.50; O 104: -2.64 -2.32 1.36; O 78: 3.71 0.55 0.61; Ga 42: 2.73 1.79 2.01; O 81: -0.40 3.80 -0.45; In 12: -1.42 0.38 3.62; In 15: 3.70 0.23 -1.43; In 16: -2.49 1.92 -2.44", "about_this_form": ["A wider search in r²SCAN has since found a lower form at this site and charge."], "atoms": [{"line": "O 1s of atom 83", "is": "the most changed O within 4 Å", "neighbours_(and_how_many_O_each_metal_has)": "Ga at 1.85 Å (4 O), Zn at 1.98 Å (4 O), Zn at 2.00 Å (4 O), Zn at 2.29 Å (4 O)", "from_the_defect_Å": 2.15, "in_the_perfect_film": "Ga at 1.79 Å (4 O), Zn at 1.91 Å (4 O), Zn at 1.96 Å (4 O)", "moved_from_there_Å": 0.94, "initial-state_shift_in_r²SCAN_eV": 0.81, "of_which_the_change_from_the_perfect_film_eV": 1.17, "shift_with_the_hole_eV": {"r²SCAN": 0.8, "LAK": 0.8, "HSE06": 0.82}}, {"line": "Zn 2p of atom 70", "is": "the most changed metal within 4 Å", "neighbours": "O at 1.91, 1.96, 2.00 and 2.29 Å; nearest metal Zn at 2.97 Å", "from_the_defect_Å": 1.93, "in_the_perfect_film": "O at 1.88, 1.97, 1.98 and 2.02 Å; nearest metal Ga at 2.98 Å", "moved_from_there_Å": 0.28, "initial-state_shift_in_r²SCAN_eV": 0.45, "of_which_the_change_from_the_perfect_film_eV": 0.89, "shift_with_the_hole_eV": {"r²SCAN": 0.52, "LAK": 0.57, "HSE06": 0.54}}], "other_atoms_within_4_Å": {"columns": "the atom (and its neighbours), its distance from the defect in Å, its initial-state shift in r²SCAN, and the change in that from the perfect film, in eV", "rows": ["O 152 (InGaZn, was InGa2) 1.82 -0.37 0.20", "Zn 55 (4 O) 2.03 0.09 0.17", "Ga 46 (4 O) 2.19 -0.16 0.58", "O 98 (Ga2Zn) 2.58 -0.36 0.18", "O 131 (InGaZn) 2.75 0.32 0.38", "O 126 (In2Ga) 3.20 -0.17 0.27", "Zn 50 (4 O) 3.33 0.24 0.54", "O 129 (In2GaZn) 3.34 0.67 0.47", "O 86 (Ga2Zn) 3.43 -0.25 -0.03", "O 92 (GaZn3) 3.45 0.39 0.11", "Ga 27 (4 O) 3.53 0.46 0.63", "O 138 (InGaZn) 3.76 -0.36 -0.19", "O 104 (In2Ga) 3.77 -0.50 0.12", "O 78 (InGa2Zn) 3.80 -0.22 -0.07", "Ga 42 (5 O) 3.83 0.10 0.12", "O 81 (Ga3Zn, was InGa2Zn) 3.84 0.34 0.83", "In 12 (5 O) 3.91 -0.06 0.28", "In 15 (5 O) 3.98 0.18 0.14", "In 16 (6 O) 3.98 -0.19 0.03"]}, "initial-state_shifts_in_r²SCAN_of_the_cell's_95_O": {"mean_change_from_the_perfect_film_of_the_12_within_4_Å_eV": 0.29, "greatest_eV": {"here": 0.97, "at_the_same_sites_in_the_perfect_film": 0.74}, "number_over_+0.8_eV": {"here": 2, "at_the_same_sites_in_the_perfect_film": 0}}, "rough_addition_to_the_shifts_beside_the_defect_if_it_were_alone,_with_no_background_or_free_carriers,_as_a_point_charge_in_the_film's_calculated_static_permittivity_eV": 0.5, "mean_seconds_for_one_hole_on_16_vCPUs,_with_the_last_two_starting_from_r²SCAN's_orbitals": {"the start in PBEsol": 231, "r²SCAN": 372, "LAK": 422, "HSE06": 2057}, "run_times": ["r²SCAN ground state, with core levels and field gradients, in VASP, 2 runs (167 to 168 atoms): 1,159 to 1,201 s each on 16 vCPUs (AMD EPYC, Intel Xeon).", "single points with a core hole in r²SCAN, then LAK, then HSE06, in VASP, 2 runs (167 atoms): 2,676 to 3,494 s each on 16 vCPUs (Intel Xeon).", "LAK ground state, with core levels and field gradients, in VASP (167 atoms): 921 s on 16 vCPUs (AMD EPYC).", "HSE06 ground state, with core levels and field gradients, in VASP (167 atoms): 2,650 s on 16 vCPUs (Intel Xeon)."]}